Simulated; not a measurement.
{"formula": "Ba4InSbO8", "space_group": "Cmmm", "property": "band gap under pressure", "method": {"name": "r²SCAN, from cells of slightly less and more volume with the shape and atoms relaxed, at 0 K", "program": "dft", "known_error": "In our tests of r²SCAN on nine mostly stiff crystals without moments, the gap's dE/d ln V was on average 1.0 eV from the measured one and its dE/dP 7 meV per GPa, though a soft crystal's error per GPa can be many times that."}, "notes": ["The slopes leave out spin–orbit coupling, which can change them.", "The remaining notes are on the crystal's structure and ground state.", "The gap in r²SCAN is typically 20 to 30% too narrow, by our tests."], "values": {"gap_slope_with_pressure_meV_per_GPa": 60.4, "gap_slope_with_log_volume_eV": -6.32, "least_direct_gap_slope_with_log_volume_eV": -6.85, "hydrostatic_bulk_modulus_GPa": 105}, "structure": {"cell": {"a": 5.903, "b": 13.291, "c": 5.919}, "sites": [["Ba", "4i", 0, 0.3538, 0], ["Ba", "4j", 0, 0.1457, 0.5], ["In", "2a", 0, 0, 0], ["Sb", "2c", 0.5, 0, 0.5], ["O", "4i", 0, 0.1598, 0], ["O", "4j", 0, 0.348, 0.5], ["O", "8o", 0.2608, 0, 0.2641]], "relaxed_in": "r²SCAN", "starting_structure": "a calculated one from the Materials Project"}, "ground_state": {"method": "r²SCAN", "program": "dft", "energy_above_hull_meV_per_atom": 0, "band_gap_eV": 3.36, "band_gap_with_spin_orbit_eV": 3.36, "magnetic_order": "none"}, "notes_on_the_results": {"notes": ["With 2% less and more volume (steps of 0.02 in ln V), and the shape and atoms relaxed, the pressure changes by +2.21 and −1.98 GPa, which is a bulk modulus of 105 GPa. Each 1% of volume changes a by 0.36%, b by 0.27% and c by 0.36%.", "The r²SCAN gap changes by +120 meV when squeezed and by −133 meV when stretched, so dE/d ln V is −6.32 eV and dE/dP is 60.4 meV per GPa.", "The least direct gap changes by +141 meV when squeezed and by −133 meV when stretched, so its dE/d ln V is −6.85 eV and its dE/dP is 65.4 meV per GPa."]}, "run_times": {"this_property": ["r²SCAN relaxation in a fixed cell, 6 runs (14 atoms, 200 k-points): from 9 s (2 steps) to 33 s (4 steps) on 16 vCPUs (AMD EPYC), summing to 1.7 min.", "r²SCAN single point with band energies, 3 runs (14 atoms): from 18 s to 19 s (both of those: 36 k-points, bands at 35 k-points) on 4 vCPUs (AMD EPYC), summing to 56 s.", "Together these used 31 vCPU-minutes."]}}